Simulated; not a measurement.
{"formula": "ZrFeCoP2", "space_group": "I-4m2", "property": "magnetocrystalline anisotropy and orbital moments", "method": {"name": "r²SCAN with spin–orbit coupling, in the projected form, by second variation, summed by tetrahedra", "program": "dft", "known_error": "On 20 ferromagnetic metals in our tests, given their measured structures and orders, it had the measured easy direction for 16 and the anisotropy constant within a factor of two for 10, but another order can reverse its sign. r²SCAN has no unique form for spins that can tilt. On 60 random magnets with small cells, in the DFT code but with smearing, older PAW data and coarser k-meshes, the spin–orbit part in its multicollinear form, which we trust less, differed from the projected form's by a median of 21%, and had the other sign for 6. In the projected form, second variation came within 10% of self-consistent runs for 56 of the 58 of those that had both."}, "notes": ["The anisotropy is for 0 K, and includes the dipolar energy. We haven't tested the orbital moments against measurements.", "The remaining notes are on the crystal's structure and ground state.", "r²SCAN puts the magnetic metals Cr, Fe and Co too low in energy beside many of their compounds, so one that has been made can seem unstable, most of all where that element is among its competing phases.", "r²SCAN can give a metal moments that are too large, or that the real one lacks, and can choose the wrong order."], "caution": "Some of these results are doubtful; see the notes after them.", "values": {"anisotropy_constant_MJ_per_m3": -0.079, "anisotropy_energy_meV_per_magnetic_atom": -0.031, "easy_plane_at_right_angles_to": "c", "direction_is_clear_of_the_k_point_error": true, "orbital_moments_μB": {"spins along c": {"Fe": 0.017, "Co": 0.013}, "spins along a": {"Fe": 0.02, "Co": 0.008}}}, "structure": {"cell": {"a": 3.751, "c": 9.097}, "sites": [["Zr", "2a", 0, 0, 0], ["Fe", "2c", 0, 0.5, 0.25], ["Co", "2d", 0, 0.5, 0.75], ["P", "4e", 0, 0, 0.374]], "relaxed_in": "r²SCAN", "starting_structure": "a calculated one from the Alexandria database"}, "ground_state": {"method": "r²SCAN", "program": "dft", "energy_above_hull_meV_per_atom": 63, "magnetic_order": "antiferromagnetic"}, "notes_on_the_results": {"notes": ["In the calculated order, spins are parallel out to 3.75 Å, and opposed in all of the Fe–Fe pairs at 5.27 Å and in none at 5.30 Å. The real crystal's pattern can be another.", "Spin–orbit coupling is added to the collinear state by second variation. In r²SCAN the spin moments within atomic spheres are Fe ±1.27, Co ±0.51 μB. The magnetic atoms are taken to be those of Fe.", "The spins lie in the plane at right angles to c. Along c they cost 0.0315 meV per magnetic atom more, so K = −0.079 MJ/m³, to within about 0.014 from the k-points and how they are summed.", "In meV per magnetic atom, the energy along a less that along c is made of −0.0095 from spin–orbit coupling in second variation with smearing, +0.0024 from removing the smearing and −0.0244 from the dipolar fields between the atoms (without a sample's shape). Half the change in each element's spin–orbit energy is Zr −0.0247, Fe +0.0151, Co −0.0034, P +0.0048. That splits what two elements cause together equally between them, and would add up to the first part if second order were exact.", "Orbital moments are means over a site's atoms, projected on orthogonalised (Löwdin) atomic orbitals, in second variation, and positive where parallel to the atom's spin.", "The elements' parts nearly cancel, so second variation may be far off a self-consistent result.", "The dipolar part is summed over the spin density of the run without spin–orbit coupling. It leaves out each atom's field on itself, taking an atom to be all the points that lie nearest to it. With touching spheres as the atoms, it would be −0.0243 meV per magnetic atom, in place of −0.0244.", "In its projected form, r²SCAN sees the spin density only along the direction that is being tested, so a tilt of the spins away from that direction has no exchange field.", "The finest k-mesh has 2,304 points. The directions' energies are summed on it by tetrahedra, which have no smearing but converge more slowly with the k-mesh. The density, the spin and orbital moments and the elements' shares have a Gaussian smearing of 0.1 eV. The PAW data and the cutoff, of 561 eV, are the defaults of the DFT code."]}, "run_times": {"this_property": ["r²SCAN single point (10 atoms, 288 k-points, spin-polarised): 38 s on 4 vCPUs (Intel Xeon).", "NumPy and SciPy, dipolar sum over the spin density: 7 s on 4 vCPUs (Intel Xeon).", "r²SCAN single point with force-theorem magnetic anisotropy, continued from the converged state (10 atoms, 288 k-points, 2,304-point k-mesh for the non-self-consistent bands, spin-polarised): 5.5 min on 4 vCPUs (Intel Xeon).", "Together these used 25 vCPU-minutes."]}}